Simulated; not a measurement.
{"formula": "Sr14Nb6O29", "space_group": "P1", "property": "electric field gradients and quadrupole couplings", "method": {"name": "r²SCAN", "program": "dft", "known_error": "In our tests on 74 crystals, 83 quadrupole couplings of various elements lay typically 10% from the measured ones, and within 25% four times in five, though small ones can be far off."}, "notes": ["The gradients are for atoms at rest. Vzz is the tensor's principal value of largest size. A coupling is the size of eQVzz/h, for the isotope's tabulated quadrupole moment Q (Stone, IAEA, INDC(NDS)-0833, 2021). A site's number counts its element's sites in the structure's order.", "The remaining notes are on the crystal's structure and ground state.", "In a wide-gap oxide of Ti, V, Nb, Ta, Mo or W, the gap in r²SCAN is typically 0 to 15% below the measured edge of absorption, by our tests."], "caution": "Some of these results are doubtful; see the notes after them.", "values": {"sites": {"Sr1": {"Vzz_1e21_V_per_m2": 5.38, "asymmetry": 0.74, "isotope": "87Sr", "quadrupole_coupling_size_MHz": 39.7, "highest_NQR_line_MHz": 6.31}, "Sr2": {"Vzz_1e21_V_per_m2": 1.66, "asymmetry": 0.98, "isotope": "87Sr", "quadrupole_coupling_size_MHz": 12.2, "highest_NQR_line_MHz": 1.87}, "Sr3": {"Vzz_1e21_V_per_m2": -3.41, "asymmetry": 0.77, "isotope": "87Sr", "quadrupole_coupling_size_MHz": 25.1, "highest_NQR_line_MHz": 3.98}, "Sr4": {"Vzz_1e21_V_per_m2": 5.46, "asymmetry": 0.3, "isotope": "87Sr", "quadrupole_coupling_size_MHz": 40.3, "highest_NQR_line_MHz": 6.66}, "Sr5": {"Vzz_1e21_V_per_m2": -9.51, "asymmetry": 0.6, "isotope": "87Sr", "quadrupole_coupling_size_MHz": 70.2, "highest_NQR_line_MHz": 11.3}, "Sr6": {"Vzz_1e21_V_per_m2": -5.55, "asymmetry": 0.61, "isotope": "87Sr", "quadrupole_coupling_size_MHz": 40.9, "highest_NQR_line_MHz": 6.61}, "Sr7": {"Vzz_1e21_V_per_m2": 6.61, "asymmetry": 0.86, "isotope": "87Sr", "quadrupole_coupling_size_MHz": 48.7, "highest_NQR_line_MHz": 7.61}, "Sr8": {"Vzz_1e21_V_per_m2": 3.75, "asymmetry": 0.55, "isotope": "87Sr", "quadrupole_coupling_size_MHz": 27.7, "highest_NQR_line_MHz": 4.5}, "Sr9": {"Vzz_1e21_V_per_m2": -9.89, "asymmetry": 0.97, "isotope": "87Sr", "quadrupole_coupling_size_MHz": 72.9, "highest_NQR_line_MHz": 11.2}, "Sr10": {"Vzz_1e21_V_per_m2": 7.08, "asymmetry": 0.87, "isotope": "87Sr", "quadrupole_coupling_size_MHz": 52.2, "highest_NQR_line_MHz": 8.15}, "Sr11": {"Vzz_1e21_V_per_m2": -5.68, "asymmetry": 0.41, "isotope": "87Sr", "quadrupole_coupling_size_MHz": 41.9, "highest_NQR_line_MHz": 6.88}, "Sr12": {"Vzz_1e21_V_per_m2": -8.06, "asymmetry": 0.96, "isotope": "87Sr", "quadrupole_coupling_size_MHz": 59.4, "highest_NQR_line_MHz": 9.11}, "Sr13": {"Vzz_1e21_V_per_m2": -7.17, "asymmetry": 0.78, "isotope": "87Sr", "quadrupole_coupling_size_MHz": 52.9, "highest_NQR_line_MHz": 8.36}, "Sr14": {"Vzz_1e21_V_per_m2": -9.34, "asymmetry": 0.7, "isotope": "87Sr", "quadrupole_coupling_size_MHz": 68.9, "highest_NQR_line_MHz": 11.0}, "Nb1": {"Vzz_1e21_V_per_m2": -8.89, "asymmetry": 0.2, "Vzz_axis": "towards a neighbouring O", "isotope": "93Nb", "quadrupole_coupling_size_MHz": 68.8, "highest_NQR_line_MHz": 11.4}, "Nb2": {"Vzz_1e21_V_per_m2": 3.19, "asymmetry": 0.56, "Vzz_axis": "at 87° to its shortest bond (to O)", "isotope": "93Nb", "quadrupole_coupling_size_MHz": 24.7, "highest_NQR_line_MHz": 4.01}, "Nb3": {"Vzz_1e21_V_per_m2": -13.8, "asymmetry": 0.75, "Vzz_axis": "at 32° to its shortest bond (to O)", "isotope": "93Nb", "quadrupole_coupling_size_MHz": 107, "highest_NQR_line_MHz": 17.0}, "Nb4": {"Vzz_1e21_V_per_m2": -10.4, "asymmetry": 0.95, "Vzz_axis": "at 77° to its shortest bond (to O)", "isotope": "93Nb", "quadrupole_coupling_size_MHz": 80.5, "highest_NQR_line_MHz": 12.4}, "Nb5": {"Vzz_1e21_V_per_m2": -8.82, "asymmetry": 0.9, "Vzz_axis": "towards a neighbouring O", "isotope": "93Nb", "quadrupole_coupling_size_MHz": 68.3, "highest_NQR_line_MHz": 10.6}, "Nb6": {"Vzz_1e21_V_per_m2": 2.29, "asymmetry": 0.33, "Vzz_axis": "at 79° to its shortest bond (to O)", "isotope": "93Nb", "quadrupole_coupling_size_MHz": 17.7, "highest_NQR_line_MHz": 2.93}, "O1": {"Vzz_1e21_V_per_m2": -0.97, "asymmetry": 0.87, "isotope": "17O", "quadrupole_coupling_size_MHz": 0.6, "highest_NQR_line_MHz": 0.162}, "O2": {"Vzz_1e21_V_per_m2": -2.78, "asymmetry": 0.14, "isotope": "17O", "quadrupole_coupling_size_MHz": 1.72, "highest_NQR_line_MHz": 0.514}, "O3": {"Vzz_1e21_V_per_m2": -1.23, "asymmetry": 0.32, "isotope": "17O", "quadrupole_coupling_size_MHz": 0.764, "highest_NQR_line_MHz": 0.225}, "O4": {"Vzz_1e21_V_per_m2": 0.82, "asymmetry": 0.05, "isotope": "17O", "quadrupole_coupling_size_MHz": 0.509, "highest_NQR_line_MHz": 0.153}, "O5": {"Vzz_1e21_V_per_m2": 0.83, "asymmetry": 0.45, "isotope": "17O", "quadrupole_coupling_size_MHz": 0.514, "highest_NQR_line_MHz": 0.149}, "O6": {"Vzz_1e21_V_per_m2": 1.28, "asymmetry": 0.57, "isotope": "17O", "quadrupole_coupling_size_MHz": 0.795, "highest_NQR_line_MHz": 0.226}, "O7": {"Vzz_1e21_V_per_m2": 1.16, "asymmetry": 0.92, "isotope": "17O", "quadrupole_coupling_size_MHz": 0.716, "highest_NQR_line_MHz": 0.192}, "O8": {"Vzz_1e21_V_per_m2": 1.73, "asymmetry": 0.61, "isotope": "17O", "quadrupole_coupling_size_MHz": 1.07, "highest_NQR_line_MHz": 0.302}, "O9": {"Vzz_1e21_V_per_m2": 2.41, "asymmetry": 0.99, "isotope": "17O", "quadrupole_coupling_size_MHz": 1.49, "highest_NQR_line_MHz": 0.395}, "O10": {"Vzz_1e21_V_per_m2": -2.64, "asymmetry": 0.16, "isotope": "17O", "quadrupole_coupling_size_MHz": 1.63, "highest_NQR_line_MHz": 0.487}, "O11": {"Vzz_1e21_V_per_m2": -4.09, "asymmetry": 0.35, "isotope": "17O", "quadrupole_coupling_size_MHz": 2.53, "highest_NQR_line_MHz": 0.741}, "O12": {"Vzz_1e21_V_per_m2": -1.27, "asymmetry": 0.54, "isotope": "17O", "quadrupole_coupling_size_MHz": 0.788, "highest_NQR_line_MHz": 0.225}, "O13": {"Vzz_1e21_V_per_m2": -1.37, "asymmetry": 0.86, "isotope": "17O", "quadrupole_coupling_size_MHz": 0.85, "highest_NQR_line_MHz": 0.23}, "O14": {"Vzz_1e21_V_per_m2": -2.08, "asymmetry": 0.64, "isotope": "17O", "quadrupole_coupling_size_MHz": 1.29, "highest_NQR_line_MHz": 0.361}, "O15": {"Vzz_1e21_V_per_m2": -4.1, "asymmetry": 0.3, "isotope": "17O", "quadrupole_coupling_size_MHz": 2.54, "highest_NQR_line_MHz": 0.748}, "O16": {"Vzz_1e21_V_per_m2": -0.58, "asymmetry": 0.56, "isotope": "17O", "quadrupole_coupling_size_MHz": 0.359, "highest_NQR_line_MHz": 0.102}, "O17": {"Vzz_1e21_V_per_m2": 1.47, "asymmetry": 0.61, "isotope": "17O", "quadrupole_coupling_size_MHz": 0.912, "highest_NQR_line_MHz": 0.258}, "O18": {"Vzz_1e21_V_per_m2": 1.49, "asymmetry": 0.96, "isotope": "17O", "quadrupole_coupling_size_MHz": 0.924, "highest_NQR_line_MHz": 0.246}, "O19": {"Vzz_1e21_V_per_m2": -0.65, "asymmetry": 0.74, "isotope": "17O", "quadrupole_coupling_size_MHz": 0.4, "highest_NQR_line_MHz": 0.11}, "O20": {"Vzz_1e21_V_per_m2": 0.9, "asymmetry": 0.76, "isotope": "17O", "quadrupole_coupling_size_MHz": 0.555, "highest_NQR_line_MHz": 0.153}, "O21": {"Vzz_1e21_V_per_m2": -2.01, "asymmetry": 0.18, "isotope": "17O", "quadrupole_coupling_size_MHz": 1.25, "highest_NQR_line_MHz": 0.372}, "O22": {"Vzz_1e21_V_per_m2": -3.39, "asymmetry": 0.16, "isotope": "17O", "quadrupole_coupling_size_MHz": 2.1, "highest_NQR_line_MHz": 0.627}, "O23": {"Vzz_1e21_V_per_m2": 1.12, "asymmetry": 0.82, "isotope": "17O", "quadrupole_coupling_size_MHz": 0.693, "highest_NQR_line_MHz": 0.189}, "O24": {"Vzz_1e21_V_per_m2": 1.38, "asymmetry": 0.92, "isotope": "17O", "quadrupole_coupling_size_MHz": 0.855, "highest_NQR_line_MHz": 0.229}, "O25": {"Vzz_1e21_V_per_m2": 1.68, "asymmetry": 0.91, "isotope": "17O", "quadrupole_coupling_size_MHz": 1.04, "highest_NQR_line_MHz": 0.278}, "O26": {"Vzz_1e21_V_per_m2": -1.44, "asymmetry": 0.64, "isotope": "17O", "quadrupole_coupling_size_MHz": 0.891, "highest_NQR_line_MHz": 0.25}, "O27": {"Vzz_1e21_V_per_m2": -1.24, "asymmetry": 0.89, "isotope": "17O", "quadrupole_coupling_size_MHz": 0.766, "highest_NQR_line_MHz": 0.206}, "O28": {"Vzz_1e21_V_per_m2": -0.87, "asymmetry": 0.86, "isotope": "17O", "quadrupole_coupling_size_MHz": 0.54, "highest_NQR_line_MHz": 0.146}, "O29": {"Vzz_1e21_V_per_m2": -0.98, "asymmetry": 0.14, "isotope": "17O", "quadrupole_coupling_size_MHz": 0.608, "highest_NQR_line_MHz": 0.182}}}, "structure": {"cell": {"a": 6.013, "b": 6.001, "c": 24.527, "alpha": 87.3, "beta": 85.2, "gamma": 60.52}, "sites": [["Sr", "1a", 0, 0, 0], ["Sr", "1a", 0.0072, 0.0224, 0.8576], ["Sr", "1a", 0.1555, 1.0636, 0.5353], ["Sr", "1a", 0.2407, 1.0328, 0.3918], ["Sr", "1a", 0.3579, 0.348, 0.7596], ["Sr", "1a", 0.3349, 0.3564, 0.0257], ["Sr", "1a", 0.4938, 0.3772, 0.6133], ["Sr", "1a", 0.5151, 0.3961, 0.4709], ["Sr", "1a", 0.6158, 0.8836, 0.2366], ["Sr", "1a", 0.7125, 0.6611, 0.7815], ["Sr", "1a", 0.658, 0.6844, 0.9207], ["Sr", "1a", 0.7956, 0.7424, 0.6363], ["Sr", "1a", 0.927, 0.6932, 0.376], ["Sr", "1a", 1.003, 0.1423, 0.1579], ["Nb", "1a", 0.1595, 0.9606, 0.697], ["Nb", "1a", 0.3346, 0.3474, 0.8919], ["Nb", "1a", 0.363, 0.5188, 0.1893], ["Nb", "1a", 0.6316, 0.6655, 0.0793], ["Nb", "1a", 0.5966, 0.3721, 0.3118], ["Nb", "1a", 0.8448, 0.7229, 0.5046], ["O", "1a", 0.0381, 0.4478, 0.8468], ["O", "1a", 0.0302, 0.7588, 0.2022], ["O", "1a", 0.1015, 0.632, 0.9435], ["O", "1a", 0.0863, 0.4073, 0.4581], ["O", "1a", 0.1397, 0.6373, 0.5509], ["O", "1a", 0.022, 0.1691, 0.7589], ["O", "1a", 0.3903, 0.1067, 0.677], ["O", "1a", 0.2462, 0.1122, 0.9342], ["O", "1a", 0.3084, 0.6517, 0.109], ["O", "1a", 0.3311, 0.2319, 0.1774], ["O", "1a", 0.3658, 0.6709, 0.2682], ["O", "1a", 0.4194, 0.5853, 0.8442], ["O", "1a", 0.3854, 0.562, 0.3737], ["O", "1a", 0.475, 0.6887, 0.0146], ["O", "1a", 0.4886, 0.6318, 0.6965], ["O", "1a", 0.569, 0.0521, 0.8396], ["O", "1a", 0.5704, 0.7949, 0.4551], ["O", "1a", 0.5851, 1.0643, 0.3311], ["O", "1a", 0.6387, 0.2495, 0.9368], ["O", "1a", 0.6025, 1.025, 0.5502], ["O", "1a", 0.6494, 0.6025, 0.1608], ["O", "1a", 0.6724, 0.2544, 0.2334], ["O", "1a", 0.6738, 0.9506, 0.0676], ["O", "1a", 0.7461, 0.5044, 0.5517], ["O", "1a", 0.9374, 0.353, 0.0646], ["O", "1a", 0.9018, 0.3543, 0.3273], ["O", "1a", 1.008, 0.7375, 0.7187], ["O", "1a", 0.9727, 0.0716, 0.6346], ["O", "1a", 0.9404, 0.9518, 0.456]], "relaxed_in": "r²SCAN", "starting_structure": "a calculated one from the Materials Project"}, "ground_state": {"method": "r²SCAN", "program": "dft", "energy_above_hull_meV_per_atom": 56, "magnetic_order": "none"}, "notes_on_the_results": {"notes": ["By Löwdin's projections, Nb1's d orbitals hold 3.14 electrons, and dxy + dx²−y² − (dxz + dyz)/2 − dz² is +0.08, with z along the axis of Vzz; Nb3's d orbitals hold 3.12 electrons, and dxy + dx²−y² − (dxz + dyz)/2 − dz² is −0.02, with z along the axis of Vzz; Nb4's d orbitals hold 3.14 electrons, and dxy + dx²−y² − (dxz + dyz)/2 − dz² is +0.03, with z along the axis of Vzz. These counts move charge from anions to cations, so they compare only between sites with like neighbours, and to about 0.03 electron. A positive imbalance makes Vzz more positive, but uneven p orbitals, which aren't counted, often outweigh it.", "Where the asymmetry is near 1, Vzz's sign and axis say little.", "The remaining notes are on the crystal's structure and ground state.", "The crystal's relaxation moved far from the starting structure."]}, "run_times": {"this_property": ["r²SCAN single point with electric field gradients (49 atoms, 60 k-points): 87 s on 16 vCPUs (AMD EPYC).", "r²SCAN single point (49 atoms, 60 k-points): 1.9 min on 16 vCPUs (AMD EPYC).", "Together these used 53 vCPU-minutes."]}}